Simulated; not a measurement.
{"formula": "LaNi4Rh", "space_group": "Cmmm", "property": "surface energy and work function", "of": {"face": "(1 1 0)", "termination": "half a plane of LaNi, with Ni at 1.37 Å beneath it as cut"}, "method": {"name": "r²SCAN on a slab", "program": "dft", "known_error": "In our r²SCAN tests on four faces of Fe and Ni, work functions were 0.25 to 1.0 eV too low, and Fe's mean surface energy matched measurement; other magnets' are untested."}, "notes": ["The slab was started in the crystal's magnetic order, and no other was tried at the face.", "The surface stress is rough: in our test on one face of a metal, it went from 0.8 to 1.9 N/m with the mesh and the thickness.", "The moments are sizes, for each element's outermost atoms, however deep those lie. Each is within a sphere whose radius is about 0.4 of its atom's shortest bond, so a change in that bond at the face changes the value by that alone.", "The cut leaves half of one plane on each side, and a face that ends in a whole plane can have very different values.", "The cut breaks 34.2 La–Ni (2.88 to 3.25 Å), 19.5 Ni–Ni (2.42 to 2.74 Å), 9.8 La–Rh (3.15 Å), 4.9 La–La (3.98 Å) and 4.9 Ni–Rh (2.57 Å) bonds per nm², for the two new faces together.", "The slab is bare and stoichiometric. A learned potential (PET-OMat) chose its cut and starting positions, from which r²SCAN relaxed it. A reconstruction may have been missed, and no other thickness was tried.", "The remaining notes are on the crystal's structure and ground state.", "r²SCAN can give a metal moments that are too large, or that the real one lacks, and can choose the wrong order."], "values": {"surface_energy_J_per_m2": 1.93, "work_function_eV": 2.77, "tensile_surface_stress_averaged_over_directions_N_per_m": 1.9, "outer_atoms_move_out_from_slab_middle_A": {"La": -0.32, "Ni": -0.17}, "moment_within_spheres_of_topmost_atoms_μB": {"Ni": 0.76, "Rh": 0.41}, "their_moment_within_spheres_in_the_crystal_μB": {"Ni": 0.62, "Rh": 0.36}}, "structure": {"cell": {"a": 4.885, "b": 9.048, "c": 3.984}, "sites": [["La", "2a", 0, 0, 0], ["Ni", "4f", 0.25, 0.25, 0.5], ["Ni", "4i", 0, 0.3186, 0], ["Rh", "2c", 0.5, 0, 0.5]], "relaxed_in": "r²SCAN", "starting_structure": "a calculated one from the Materials Project", "slab": {"atoms": 36, "thickness_A": 12.9, "surface_cell": {"a": 6.5, "b": 6.5, "gamma": 75.5}}}, "ground_state": {"method": "r²SCAN", "program": "dft", "energy_above_hull_meV_per_atom": 6, "magnetic_order": "ferromagnetic"}, "notes_on_the_results": {"notes": ["Another cut of this face gives 1.87 J/m², as the mean of its two sides."]}, "run_times": {"this_property": ["The learned potential PET-OMat, first guess at the structure, which DFT may not use (6 atoms): 10 s on 4 vCPUs (AMD EPYC).", "The learned potential PET-OMat, screening and relaxations of candidate slabs, 3 runs (at most 96 atoms): from 41 s (1 face) to 2.3 min (12 faces) on 16 vCPUs, summing to 3.6 min.", "r²SCAN relaxation in a fixed cell, 4 runs (spin-polarised, cell with vacuum): from 56 s (18 atoms, 64 k-points, 5 steps) to 4.3 min (36 atoms, 36 k-points, 5 steps) on 16 vCPUs, summing to 11 min.", "r²SCAN single point, 8 runs (spin-polarised): from 38 s (6 atoms, 2,464 k-points) to 6.5 min (36 atoms, 81 k-points, cell with vacuum) on 16 vCPUs (Intel Xeon), summing to 17 min.", "Together these used 8.6 vCPU-hours.", "These runs were for 4 cuts of its faces together."]}}